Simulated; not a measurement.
{"formula": "CaMg30SnO32", "space_group": "P4/mmm", "property": "Bader charges", "method": {"name": "r²SCAN, with Bader's analysis of the density", "program": "our DFT code", "known_error": "In our tests on over 100 crystals, our DFT code's and VASP's mean charges of an element differed by 0.01 e in the median, and by about 0.3 e at most, in perchlorates, where our DFT code's match a calculation with all the electrons."}, "notes": ["Sites are numbered by element in the order of the structure's list, and are given only where an element's atoms differ by 0.05 e or more.", "A Bader charge is not an oxidation state: in a salt it's usually smaller, and in an alloy it also counts how the atoms share the space.", "Our own script averages the atoms' charges, and gives any maximum of the density on a bond between two like atoms of a non-metal or metalloid to those atoms.", "The values leave out spin–orbit coupling.", "The remaining notes are on the crystal's structure and ground state.", "The gap in r²SCAN is typically 20 to 30% too narrow, by our tests."], "caution": "The crystal's structure or ground state is in some doubt; see the notes after the results.", "structure": {"cell": {"a": 8.539, "c": 8.537}, "sites": [["Ca", "1a", 0, 0, 0], ["Mg", "1b", 0, 0, 0.5], ["Mg", "1d", 0.5, 0.5, 0.5], ["Mg", "2e", 0, 0.5, 0.5], ["Mg", "2f", 0, 0.5, 0], ["Mg", "4j", 0.2488, 0.2488, 0], ["Mg", "4k", 0.2498, 0.2498, 0.5], ["Mg", "8s", 0.2527, 0, 0.2536], ["Mg", "8t", 0.2459, 0.5, 0.2548], ["Sn", "1c", 0.5, 0.5, 0], ["O", "2g", 0, 0, 0.2628], ["O", "2h", 0.5, 0.5, 0.2709], ["O", "4i", 0, 0.5, 0.2557], ["O", "4l", 0.26, 0, 0], ["O", "4m", 0.2511, 0, 0.5], ["O", "4n", 0.2309, 0.5, 0], ["O", "4o", 0.2471, 0.5, 0.5], ["O", "8r", 0.2502, 0.2502, 0.2499]], "relaxed_in": "r²SCAN", "starting_structure": "a calculated one from the Materials Project"}, "values": {"mean_charges_e": {"Ca": 1.47, "Mg": 1.74, "Sn": 1.36, "O": -1.72}, "charges_of_unlike_sites_e": {"O1": -1.7, "O2": -1.68, "O3": -1.74, "O4": -1.7, "O5": -1.74, "O6": -1.68, "O7": -1.74, "O8": -1.75}, "mean_basin_volumes_Å3": {"Ca": 9.8, "Mg": 4.6, "Sn": 14.9, "O": 14.4}}, "ground_state": {"method": "r²SCAN", "program": "our DFT code", "energy_above_hull_meV_per_atom": 83, "magnetic_order": "none"}, "notes_on_the_results": {"notes": ["The remaining notes are on the crystal's structure and ground state.", "Learned potentials relaxed some other structures of this formula and put them higher, and DFT didn't calculate them, so one may still be lower."]}, "run_times": {"this_property": ["Our DFT code, r²SCAN single point with Bader charges (64 atoms, 54 k-points): 27 s on 16 vCPUs (Intel Xeon)."]}}